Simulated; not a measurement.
{"formula": "Ca2LaNbO6", "space_group": "Pc", "property": "point defect", "of": {"defect": "Ca on La's site"}, "method": {"name": "r²SCAN supercell at one k-point, searched from several starting structures in PBEsol, relaxed in VASP, given its energies by single points in our DFT code, corrected for its size, and set against HSE06's band edges", "program": "VASP 6.6.1 for the supercells' structures, with our DFT code for their energies, our DFT code for the band edges and the permittivity, and pydefect 0.10.1 for the correction", "known_error": "This sort of defect wasn't checked systematically, but donors' levels deeper than 0.1 eV were 0.4 eV from measured ones on average, and anion vacancies' 0.6 eV, and localised holes were up to 0.8 eV too deep; formation energies were 0.5 eV off for Schottky and Frenkel pairs, nearly all in halides, and a like calculation of neutral oxygen vacancies was 0.8 eV off. All those tests but the oxygen vacancies' had VASP's energies for the supercells, and not our DFT code's. The cells weren't relaxed again in our DFT code, which would usually change the energies only slightly. A capture's relaxation and emission peak are more sensitive to that."}, "notes": ["Charges from +1 to −1 were calculated, in a supercell of 80 atoms whose images lie 11.3 Å apart. There, at one mean-value k-point, away from Γ, VASP relaxed ten defect structures with PBEsol, and then, with r²SCAN, the best at each charge that the defect held. A relaxation stops, often at its first step in the second functional, once it is predicted to gain under 4 meV more in the first or 8 meV in the second, and that gain is counted. One that runs out of steps may have up to 50 meV left. The size correction (after Kumagai and Oba) uses a static permittivity of 25 to 46 by axis.", "This Ca has no valence electron left to give once the defect's charge is −1, so at +1 the further holes are on the host's atoms. Only the nearest neighbours are listed, so longer bonds may be left out. In such a compound of Nb, HSE06's gap may be too wide as well as too narrow, and the levels' depths err with it. The edges' error also passes into the formation energies of charged states, and of those with a shallow or localised carrier.", "The remaining notes are on the crystal's structure and ground state.", "In a wide-gap oxide of Ti, V, Nb, Ta, Mo or W, the gap in r²SCAN is typically 0 to 15% below the measured edge of absorption, by our tests."], "caution": "Some of these results are doubtful; see the notes after them.", "values": {"host_band_gap_eV": 5.1, "stable_charges": null, "transition_levels": [{"charges": "+1/0", "above_valence_band_eV": null, "below_conduction_band_eV": null}, {"charges": "0/-1", "above_valence_band_eV": null, "below_conduction_band_eV": null}], "formation_energy_with_fermi_level_at_valence_band_top_eV": {"+1": null, "0": 1.21, "-1": 2.27}, "formation_energy_with_fermi_level_in_mid_gap_eV": -0.28, "growth_for_these_energies": {"favours_the_defect": "most", "chemical_potentials_from_elements_at_0_K_eV": {"Ca": -5.34, "La": -7.7}, "in_equilibrium_with": ["O₂ gas at 1000 K and 1 bar", "solid CaO from the Materials Project", "solid Ca₄Nb₂O₉ from the Materials Project"]}, "opposite_growth": {"chemical_potentials_from_elements_at_0_K_eV": {"Ca": -1.94, "La": -2.53}, "in_equilibrium_with": ["solid CaO from the Materials Project", "solid La₃NbO₇ from the Materials Project", "solid CaNb₂O₄ from the Materials Project"], "adds_to_formation_energy_eV": 1.77}, "unpaired_electrons": {"+1": null, "0": 1, "-1": 0}, "capture_of_a_carrier": {"charge_before": 0, "captures": "electron", "zero_phonon_line_eV": 4.05, "relaxation_energy_eV": 1.48, "mean_phonon_energy_meV": 51, "huang_rhys_factor": 29.2, "classical_barrier_to_nonradiative_capture_eV": 1.12, "emission_peak_if_radiative_eV": 2.57, "emission_width_at_300_K_eV": 0.74}}, "structure": {"cell": {"a": 5.658, "b": 5.903, "c": 9.924, "beta": 124.66}, "sites": [["Ca", "2a", 0, 0.1942, 0], ["Ca", "2a", 0.2284, 0.2478, 0.7461], ["La", "2a", 0.461, 0.3036, 0.4913], ["Nb", "2a", 0.7265, 0.2474, 0.2437], ["O", "2a", 0.0674, 0.0676, 0.2998], ["O", "2a", 0.3893, 0.4273, 0.1934], ["O", "2a", 0.4823, 0.0314, 0.6762], ["O", "2a", 0.617, 0.2978, 0.0165], ["O", "2a", 0.8454, 0.1949, 0.4751], ["O", "2a", 0.9694, 0.4706, 0.8139]], "relaxed_in": "r²SCAN", "starting_structure": "a guess, made by putting other elements into another crystal's structure, and relaxing or resizing it with learned potentials"}, "ground_state": {"method": "r²SCAN", "program": "our DFT code", "energy_above_hull_meV_per_atom": 0, "magnetic_order": "none"}, "notes_on_the_results": {"notes": ["Aligned by the mean electrostatic potential, HSE06's valence-band top lies 0.72 eV below r²SCAN's, and its conduction-band bottom 0.42 eV above r²SCAN's, whose gap is 3.96 eV with the supercell's settings. Unless it is said below, a deep level stays put while those edges move, so its depth changes by that edge's shift.", "The formation energies and levels are from single points in our DFT code with r²SCAN, at the same k-point, on the structures that VASP relaxed: the perfect cell's and the defect's at charges of +1 and −1, and also as the trapped hole distorts it. The elements' energies are our DFT code's too, as the chemical potentials are. The structures, the spins, the orbitals that decide which states count and the relaxation that follows a capture are VASP's. So are r²SCAN's own gap and band edges above, and the energy by which the perfect crystal traps a carrier, which therefore compares only roughly with the energies here.", "The level (+1/0) isn't settled, since if the localised hole comes out too deep, it comes out too near the valence band. At the level (0/−1) the hole is localised on a pair of O that were 2.83 Å apart. Its energy is taken from the orbital that it empties, in the distorted cell with that orbital filled, since r²SCAN would spread it out, and moves with the valence-band top from r²SCAN to HSE06.", "At a charge of −1, it has 7 O at 2.30 to 2.94 Å, where La had 7 O at 2.36 to 2.84 Å. At a charge of +1, it has 7 O at 2.26 to 2.61 Å, where La had 7 O at 2.36 to 2.84 Å, and lies 0.5 Å off the site, and one O atom has moved 1.0 Å off its site, and two O have formed a bond of 1.52 Å. At a charge of 0 the defect has the localised hole. It is shared by two O, which close from 2.83 to 2.36 Å and hold 46% and 42% of its orbital.", "At a charge of 0 the defect can capture an electron from the conduction-band bottom, which frees 4.05 eV. The atoms then move, by 4.5 amu^½ Å in mass-weighted distance, and give 1.48 eV to phonons, so the emission peaks at 2.57 eV. Of that relaxation, 0.38 eV is the correction for the cell's size, mostly for the ions' polarisation beyond it. The motion and its forces are only those within the cell. By the forces that set off that motion, the phonons' mean energy is 51 meV, and so the Huang–Rhys factor is 29. That makes the band 0.64 eV wide at half its height in the cold, and 0.74 eV at 300 K. The two states' parabolas cross 1.1 eV up, which is the classical barrier to capture without light. Any error in HSE06's gap passes into these energies. Stiff modes rule the phonons' mean energy, so the Huang–Rhys factor is a lower bound. The electron is taken from its band's edge, though by this method it first traps itself in this crystal, by 0.62 eV, which would lower the zero-phonon line by as much. In our tests in GaN, this method's emission peaks were 0.15 to 0.9 eV too low.", "By this method a hole also traps itself in the perfect crystal, by 0.72 eV, so no more than the rest of its depth binds it to the defect.", "O₂ is taken as no richer than at 1000 K and 1 bar, and all else is at 0 K. With the Fermi level less than 2.83 eV below the conduction-band bottom its energy is below zero, so it would form until it had pushed the Fermi level back.", "With two or more holes, this defect may have a lower structure than the search found, since two O atoms can then bond, and not every pair was tried. So the values that this is likeliest to change aren't given, and the others are for the structures that were found."]}, "run_times": {"this_property": ["Our DFT code, r²SCAN single point (20 atoms, 36 k-points): 14 s on 4 vCPUs (AMD EPYC).", "Our DFT code, HSE06 single point with band energies (20 atoms, 24 k-points, bands at 3 k-points): 99 s on 16 vCPUs (AMD EPYC).", "Our DFT code, r²SCAN single point with band energies (20 atoms, 80 k-points, bands at 4 k-points): 27 s on 4 vCPUs (AMD EPYC).", "Our DFT code, r²SCAN DFPT Γ-point phonons, permittivity and Born charges with their ground state (20 atoms, 36 k-points, further k-points of its own for the field's response): 48 s on 16 vCPUs (AMD EPYC).", "pydefect, finite-size charge corrections, 21 runs: 2 to 5 s each on 4 vCPUs (AMD EPYC), summing to 73 s.", "Our DFT code, r²SCAN single point, 4 runs (80 atoms, 1 k-point): from 44 s (charged cell) to 85 s on 4 vCPUs (Intel Xeon), summing to 3.7 min.", "Our DFT code, r²SCAN single point with band energies (20 atoms, 80 k-points, bands at 14 k-points): 92 s on 4 vCPUs (Intel Xeon).", "Its runs, timed or not, include those on the perfect crystal, and any on an element, but not those behind its hull of competing phases."]}}